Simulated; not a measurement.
{"series": "the passivants of one O vacancy (at O121, a vacancy of O) in a stack of orthorhombic Hf₀.₅Zr₀.₅O₂(100) on amorphous SiO₂, by the passivant", "what_changes": "the passivant", "about": "These values are gathered from the members' own records, and the series may have further members that aren't given here. A pair of members is compared in the methods that have both. The methods disagree on it if two put it in opposite orders, each by more than any stated margin, and it's otherwise too close to tell if one is within that margin. Signs are counted likewise. A percentage is null where the mean size is within the margin. Agreement between methods doesn't show that they're right.", "quantities": [{"quantity": "the binding energy against the free atoms or radicals, in eV, with the Fermi level at mid-gap in orthorhombic Hf₀.₅Zr₀.₅O₂", "methods_and_checks": ["Plane-wave PAW DFT, with waves that fade out about a cutoff of 510 eV and end at 561, the one k-point (¼, ¼, ¼) and 0.01 eV of Gaussian smearing. The meta-GGA r²SCAN and the screened hybrid HSE06 each relaxed all the atoms, at a fixed lattice. The learned potential PET-MAD proposed the forms. Each defect is in its lowest held charge, and a group such as OH is whole unless a note says otherwise. A layer's band edges are calculated apart, in the same functional on a k-mesh, and lined up by the potential at its inner atoms. They are the bulk material's, and lack a thin layer's confinement, though a monolayer's are those of the lone sheet. A crystal's have r²SCAN's shift from spin–orbit coupling, which nothing else has, and a glass's lie in the tails of its bands. Against 10 measured activation energies of H₂'s reaction with dangling bonds and of the H's loss, with zero-point terms, HSE06 was 0.35 eV off on average (16% of their size). That missed our marks, but beat predicting no change between like cases. The others' mean misses were: HISS 0.36 eV (17%), r²SCAN 0.39 eV (18%). At the Si and Ge of a channel, its barriers counted from H₂ in the gas were on average 0.33 eV too low (21%), and its energies to free an H atom 0.48 eV too high (18%). Some of the measured barriers count from H₂ dissolved in the oxide, which could move that first error by 0.1 eV (6%) either way. Those are all in Si, SiGe, SiC or SiO₂, and no other material's, passivant's or step's energy was checked. r²SCAN's anharmonic X–H stretches were on average 2.6% from 12 measured ones, some of them on free surfaces. That failed our check, as it did no better between like cases than predicting no change. Against 10 measured levels of dangling bonds at Si and SiC under SiO₂, HSE06 was 0.58 eV off on average (28% of the gap). That failed our check, as it did no better between like cases than predicting no change. On Si its +1/0 levels were on average 0.31 eV too low (28%), and its 0/−1 levels 0.13 eV too high (12%). On SiC those of a C adatom over a second-layer C, which may not be the measured centre, were 2.01 eV too high (62%). Against 46 measured levels of main-group defects in bulk crystals, placed in the middle of such stacks' channels, HSE06 gave a value for 43, and was 0.13 eV off on average (7% of the gap). That missed our marks, but beat predicting no change between like cases. Against 24 measured levels of transition metals placed likewise, HSE06 was 0.18 eV off on average (13% of the gap). That passed our check. Against 9 measured levels in insulators, which are less surely assigned, HSE06 gave a value for 7, and was 0.54 eV off on average (8% of the insulator's calculated gap), mostly too low. That missed our marks, but beat predicting no change between like cases. Against 36 measured valence offsets at insulators, HSE06 was 0.73 eV off on average (36% of their size), mostly too low. That missed our marks, but beat predicting no change between like cases. HSE06's isotropic hyperfine couplings were a median of 22% from 9 measured ones. That missed our marks, but beat predicting no change between like cases."], "members": [{"member": "F", "note": "At mid-gap HSE06 has the charge +2 when bare, and +1 with the passivant. Bare: In HSE06's charge +2 every held start rebonded, so that the defect left the site at which it was made, or spread into the glass. A level to a charge that stayed includes that rearrangement, which needn't be undone when the carrier returns.", "HSE06": 3.77, "HISS": 3.63, "r²SCAN": 4.29}, {"member": "H", "note": "At mid-gap HSE06 has the charge +2 when bare, and +3 with the passivant. In HSE06's charge +3 the passivant has left the vacancy's neighbours, and bonds only to O243. The vacancy has itself moved or spread, so that charge's energies and levels include a rearrangement, which the bare defect's may lack. In HSE06's charge +2 the passivant has left the vacancy's neighbours, and bonds only to O243. The vacancy has itself moved or spread, so that charge's energies and levels include a rearrangement, which the bare defect's may lack. Bare: In HSE06's charge +2 every held start rebonded, so that the defect left the site at which it was made, or spread into the glass. A level to a charge that stayed includes that rearrangement, which needn't be undone when the carrier returns. With the passivant: In r²SCAN charge +3 lies 0.33 eV lower, by its relaxation alone, once the defect has moved to a site nearby, which isn't counted here. With the passivant: In HSE06 these atoms have left their sites in the clean stack, by up to 2.6 Å: in charge +3 and +2, O225 and O243. The energies and levels of such a charge include that rearrangement. With the passivant: In HSE06's charge +3 and +2 the stack has rebonded well beyond the defect, and an atom over 5 Å away has moved by over 1 Å. Its energy and levels include that rearrangement.", "r²SCAN": 1.73}]}, {"quantity": "the energy that passivation takes up, in eV, with atoms exchanged with their elements and the Fermi level at mid-gap in orthorhombic Hf₀.₅Zr₀.₅O₂", "methods_and_checks": ["Plane-wave PAW DFT, with waves that fade out about a cutoff of 510 eV and end at 561, the one k-point (¼, ¼, ¼) and 0.01 eV of Gaussian smearing. The meta-GGA r²SCAN and the screened hybrid HSE06 each relaxed all the atoms, at a fixed lattice. The learned potential PET-MAD proposed the forms. Each defect is in its lowest held charge, and a group such as OH is whole unless a note says otherwise. A layer's band edges are calculated apart, in the same functional on a k-mesh, and lined up by the potential at its inner atoms. They are the bulk material's, and lack a thin layer's confinement, though a monolayer's are those of the lone sheet. A crystal's have r²SCAN's shift from spin–orbit coupling, which nothing else has, and a glass's lie in the tails of its bands. Against 10 measured activation energies of H₂'s reaction with dangling bonds and of the H's loss, with zero-point terms, HSE06 was 0.35 eV off on average (16% of their size). That missed our marks, but beat predicting no change between like cases. The others' mean misses were: HISS 0.36 eV (17%), r²SCAN 0.39 eV (18%). At the Si and Ge of a channel, its barriers counted from H₂ in the gas were on average 0.33 eV too low (21%), and its energies to free an H atom 0.48 eV too high (18%). Some of the measured barriers count from H₂ dissolved in the oxide, which could move that first error by 0.1 eV (6%) either way. Those are all in Si, SiGe, SiC or SiO₂, and no other material's, passivant's or step's energy was checked. r²SCAN's anharmonic X–H stretches were on average 2.6% from 12 measured ones, some of them on free surfaces. That failed our check, as it did no better between like cases than predicting no change. Against 10 measured levels of dangling bonds at Si and SiC under SiO₂, HSE06 was 0.58 eV off on average (28% of the gap). That failed our check, as it did no better between like cases than predicting no change. On Si its +1/0 levels were on average 0.31 eV too low (28%), and its 0/−1 levels 0.13 eV too high (12%). On SiC those of a C adatom over a second-layer C, which may not be the measured centre, were 2.01 eV too high (62%). Against 46 measured levels of main-group defects in bulk crystals, placed in the middle of such stacks' channels, HSE06 gave a value for 43, and was 0.13 eV off on average (7% of the gap). That missed our marks, but beat predicting no change between like cases. Against 24 measured levels of transition metals placed likewise, HSE06 was 0.18 eV off on average (13% of the gap). That passed our check. Against 9 measured levels in insulators, which are less surely assigned, HSE06 gave a value for 7, and was 0.54 eV off on average (8% of the insulator's calculated gap), mostly too low. That missed our marks, but beat predicting no change between like cases. Against 36 measured valence offsets at insulators, HSE06 was 0.73 eV off on average (36% of their size), mostly too low. That missed our marks, but beat predicting no change between like cases. HSE06's isotropic hyperfine couplings were a median of 22% from 9 measured ones. That missed our marks, but beat predicting no change between like cases."], "members": [{"member": "F", "note": "At mid-gap HSE06 has the charge +2 when bare, and +1 with the passivant. Bare: In HSE06's charge +2 every held start rebonded, so that the defect left the site at which it was made, or spread into the glass. A level to a charge that stayed includes that rearrangement, which needn't be undone when the carrier returns.", "HSE06": -3.0, "HISS": -2.98, "r²SCAN": -3.44}, {"member": "H", "note": "At mid-gap HSE06 has the charge +2 when bare, and +3 with the passivant. In HSE06's charge +3 the passivant has left the vacancy's neighbours, and bonds only to O243. The vacancy has itself moved or spread, so that charge's energies and levels include a rearrangement, which the bare defect's may lack. In HSE06's charge +2 the passivant has left the vacancy's neighbours, and bonds only to O243. The vacancy has itself moved or spread, so that charge's energies and levels include a rearrangement, which the bare defect's may lack. Bare: In HSE06's charge +2 every held start rebonded, so that the defect left the site at which it was made, or spread into the glass. A level to a charge that stayed includes that rearrangement, which needn't be undone when the carrier returns. With the passivant: In r²SCAN charge +3 lies 0.33 eV lower, by its relaxation alone, once the defect has moved to a site nearby, which isn't counted here. With the passivant: In HSE06 these atoms have left their sites in the clean stack, by up to 2.6 Å: in charge +3 and +2, O225 and O243. The energies and levels of such a charge include that rearrangement. With the passivant: In HSE06's charge +3 and +2 the stack has rebonded well beyond the defect, and an atom over 5 Å away has moved by over 1 Å. Its energy and levels include that rearrangement.", "r²SCAN": 0.6}]}, {"quantity": "the level +1/0 with the passivant, in eV over the valence edge of orthorhombic Hf₀.₅Zr₀.₅O₂"}, {"quantity": "the level 0/−1 with the passivant, in eV over the valence edge of orthorhombic Hf₀.₅Zr₀.₅O₂"}]}